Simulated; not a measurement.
{"formula": "C8H5CrNO3", "space_group": "P2_1/c", "property": "electric field gradients and quadrupole couplings", "method": {"name": "r²SCAN+rVV10", "program": "dft", "known_error": "In our tests on 74 crystals, 83 quadrupole couplings of various elements lay typically 10% from the measured ones, and within 25% four times in five, though small ones can be far off."}, "notes": ["The gradients are for atoms at rest. Vzz is the tensor's principal value of largest size. A coupling is the size of eQVzz/h, for the isotope's tabulated quadrupole moment Q (Stone, IAEA, INDC(NDS)-0833, 2021). A site's number counts its element's sites in the structure's order.", "Our tests had no ²H, and no ¹⁴N in a molecule. Where water or a CH₃, NH₃ or NH₄ group turns, a measured coupling is an average, and can be far smaller.", "The remaining notes are on the crystal's structure and ground state.", "In a crystal of molecules, the gap in r²SCAN+rVV10 was typically 35 to 45% narrower than by G₀W₀ in our tests."], "caution": "Some of these results are doubtful; see the notes after them.", "values": {"sites": {"N": {"Vzz_1e21_V_per_m2": -9.35, "asymmetry": 0.21, "Vzz_axis": "at 58° to its shortest bond (to C)", "isotope": "14N", "quadrupole_coupling_size_MHz": 4.62, "highest_NQR_line_MHz": 3.71}, "H1": {"Vzz_1e21_V_per_m2": 2.78, "asymmetry": 0.05, "isotope": "2H", "quadrupole_coupling_size_MHz": 0.192, "highest_NQR_line_MHz": 0.146}, "H2": {"Vzz_1e21_V_per_m2": 2.77, "asymmetry": 0.06, "isotope": "2H", "quadrupole_coupling_size_MHz": 0.192, "highest_NQR_line_MHz": 0.147}, "H3": {"Vzz_1e21_V_per_m2": 2.88, "asymmetry": 0.04, "isotope": "2H", "quadrupole_coupling_size_MHz": 0.199, "highest_NQR_line_MHz": 0.152}, "H4": {"Vzz_1e21_V_per_m2": 2.76, "asymmetry": 0.07, "isotope": "2H", "quadrupole_coupling_size_MHz": 0.191, "highest_NQR_line_MHz": 0.146}, "H5": {"Vzz_1e21_V_per_m2": 2.89, "asymmetry": 0.05, "isotope": "2H", "quadrupole_coupling_size_MHz": 0.2, "highest_NQR_line_MHz": 0.153}, "Cr": {"Vzz_1e21_V_per_m2": 3.17, "asymmetry": 0.18, "isotope": "53Cr", "quadrupole_coupling_size_MHz": 11.5, "highest_NQR_line_MHz": 5.77}, "C1": {"Vzz_1e21_V_per_m2": 3.06, "asymmetry": 0.79}, "C2": {"Vzz_1e21_V_per_m2": 2.94, "asymmetry": 0.21}, "C3": {"Vzz_1e21_V_per_m2": -6.38, "asymmetry": 0.03}, "C4": {"Vzz_1e21_V_per_m2": 3.85, "asymmetry": 0.14}, "C5": {"Vzz_1e21_V_per_m2": 3.2, "asymmetry": 0.78}, "C6": {"Vzz_1e21_V_per_m2": 2.89, "asymmetry": 0.16}, "C7": {"Vzz_1e21_V_per_m2": -6.35, "asymmetry": 0.04}, "C8": {"Vzz_1e21_V_per_m2": -6.33, "asymmetry": 0.02}, "O1": {"Vzz_1e21_V_per_m2": -0.51, "asymmetry": 0.86, "isotope": "17O", "quadrupole_coupling_size_MHz": 0.313, "highest_NQR_line_MHz": 0.085}, "O2": {"Vzz_1e21_V_per_m2": -0.31, "asymmetry": 0.64, "isotope": "17O", "quadrupole_coupling_size_MHz": 0.19, "highest_NQR_line_MHz": 0.053}, "O3": {"Vzz_1e21_V_per_m2": -0.39, "asymmetry": 0.5, "isotope": "17O", "quadrupole_coupling_size_MHz": 0.243, "highest_NQR_line_MHz": 0.07}}}, "structure": {"cell": {"a": 10.511, "b": 7.438, "c": 10.774, "beta": 112.47}, "sites": [["N", "4e", 0.1529, 0.2294, 0.2518], ["H", "4e", 0.0145, 0.5406, 0.3949], ["H", "4e", 0.0303, 0.6262, 0.8189], ["H", "4e", 0.2382, 0.0161, 0.091], ["H", "4e", 0.3434, 0.1043, 0.3436], ["H", "4e", 0.4017, 0.253, 0.5657], ["Cr", "4e", 0.261, 0.0144, 0.8207], ["C", "4e", 0.0633, 0.1492, 0.7685], ["C", "4e", 0.0882, 0.0574, 0.8894], ["C", "4e", 0.1833, 0.6119, 0.1644], ["C", "4e", 0.213, 0.0901, 0.9985], ["C", "4e", 0.2722, 0.1984, 0.359], ["C", "4e", 0.305, 0.2177, 0.9847], ["C", "4e", 0.3318, 0.6915, 0.4133], ["C", "4e", 0.4163, 0.0354, 0.7846], ["O", "4e", 0.1321, 0.6891, 0.0642], ["O", "4e", 0.3782, 0.6802, 0.9749], ["O", "4e", 0.4852, 0.5492, 0.7386]], "relaxed_in": "r²SCAN+rVV10", "starting_structure": "a measured one from the Crystallography Open Database"}, "ground_state": {"method": "r²SCAN+rVV10", "program": "dft", "energy_above_hull_meV_per_atom": 422, "magnetic_order": "none"}, "notes_on_the_results": {"notes": ["By Löwdin's projections, N's p orbital along the axis of Vzz holds 1.60 electrons, and the two across it 1.15 each on average. These counts move charge from anions to cations, so they compare only between sites with like neighbours, and to about 0.03 electron. In our tests such counts followed large changes of a gradient, but not always those of about 10%.", "Where the asymmetry is near 1, Vzz's sign and axis say little.", "The remaining notes are on the crystal's structure and ground state.", "Its volume ends 8% smaller than in the measured structure from which it began. The calculation leaves out thermal and zero-point expansion."]}, "run_times": {"this_property": ["r²SCAN+rVV10 single point with electric field gradients (72 atoms, 60 k-points): 49 s on 16 vCPUs (Intel Xeon).", "r²SCAN+rVV10 single point (72 atoms, 60 k-points): 92 s on 16 vCPUs (Intel Xeon).", "Together these used 38 vCPU-minutes."]}}